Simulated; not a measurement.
{"formula": "Ag4Br5Cl2", "space_group": "P-1", "property": "plasma frequency and Fermi velocity", "method": {"name": "r²SCAN+rVV10", "program": "The DFT code and BoltzTraP2 26.3.1", "known_error": "In our tests on 28 metals, its plasma frequencies missed the measured ones by 13% in the median and were mostly too high, most of all in the magnets Fe and FeSn, at 1.7 and 2.6 times the measured."}, "notes": ["BoltzTraP2 interpolated the bands from 3039 irreducible k-points. The sums over the Fermi surface are at 300 K, without spin–orbit coupling. The plasma frequency is Drude's, unscreened. All electrons are taken to have one mean free path λ, which isn't calculated. Correlations that make electrons heavier are left out."], "caution": "The crystal's structure or ground state is in some doubt; see the notes after the results.", "structure": {"cell": {"a": 4.26, "b": 8.1, "c": 9.197, "alpha": 76.96, "beta": 94.95, "gamma": 76.17}, "sites": [["Ag", "2i", -0.0133, 0.3263, 0.3736], ["Ag", "2i", 0.3879, 0.9936, 0.7927], ["Br", "1a", 0, 0, 0], ["Br", "2i", 0.2122, 0.334, 0.6562], ["Br", "2i", 0.523, 0.6493, 0.8285], ["Cl", "2i", 0.203, 0.0069, 0.3772]], "relaxed_in": "r²SCAN+rVV10", "starting_structure": "a calculated one from the Alexandria database"}, "values": {"plasma_frequency_eV": 1.45, "rms_fermi_velocity_1e5_m_per_s": 2.17, "resistivity_times_mean_free_path_1e-16_ohm_m2": 55.0, "lowest_plasma_frequency_eV": 0.62, "highest_plasma_frequency_eV": 1.96, "resistivity_times_mean_free_path_along_best_axis_1e-16_ohm_m2": 29.3, "resistivity_times_mean_free_path_along_worst_axis_1e-16_ohm_m2": 211}, "ground_state": {"method": "r²SCAN+rVV10", "program": "dft", "energy_above_hull_meV_per_atom": 75, "magnetic_order": "none"}, "notes_on_the_results": {"notes": ["The plasma frequency is 1.96 eV at 3° from [1−10], 1.44 at 15° from [11−1] and 0.62 at 31° from [101], with a root mean square of 1.45. On their own k-mesh, these sums have 0.46 states per eV and atom at the Fermi level.", "The resistivity times λ is 29.3 × 10⁻¹⁶ Ω m² along [1−10], 63.8 at 16° from [11−1] and 211 at 31° from [101], with a harmonic mean of 55.0.", "The remaining notes are on the crystal's structure and ground state.", "The crystal's relaxation moved far from the starting structure.", "By the formula's charges, there are holes on its Ag or its anions, which r²SCAN+rVV10 may spread too far. So the real crystal may have moments or a gap, as most other salts with such holes do in our calculations."]}, "run_times": {"this_property": ["r²SCAN+rVV10 single point with band energies, 9 runs (11 atoms, 160 k-points): from 22 s (bands at 146 k-points) to 42 s (bands at 1,058 k-points) on 16 vCPUs (Intel Xeon), summing to 4.7 min.", "BoltzTraP2, band interpolation and Boltzmann transport, 4 runs (11 atoms, 5 bands): from 4 s (146 irreducible k-points) to 40 s (3,039 irreducible k-points) on 4 vCPUs (AMD EPYC), summing to 57 s.", "Together these used 79 vCPU-minutes."]}}